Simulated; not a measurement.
{"formula": "AgPt2Se3", "space_group": "P-3m1", "property": "band gap", "method": {"name": "HSE06, without phonons or spin–orbit coupling, but for the values that name the coupling", "program": "dft", "known_error": "In our tests on nine compounds of Pd, Pt or Ir without moments, none an oxide, fluoride or chloride, HSE06 missed the measured gap by 0.3 eV on average, either way."}, "notes": ["HSE06's band edges were sought on its k-mesh, at points where the ground state's bands lie at or near their edges, and where its own levels pointed to a narrower gap. So a place that symmetry doesn't fix is usually taken from those bands, and is only rough.", "The change that spin–orbit coupling makes to the gap is from HSE06 made self-consistent with it.", "Coordinates of k are in the reciprocal axes of the conventional cell."], "values": {"band_gap_eV": 0.61, "gap_type": "indirect", "valence_top_at": "near k = (0.33, 0.33, 0.27)", "conduction_bottom_at": "M", "least_direct_gap_eV": 0.77, "least_direct_gap_at": "M", "band_gap_with_spin_orbit_eV": 0.56, "least_direct_gap_with_spin_orbit_eV": 0.79}, "structure": {"cell": {"a": 7.42, "c": 5.248}, "sites": [["Ag", "2d", "1/3", "2/3", 0.3497], ["Pt", "1a", 0, 0, 0], ["Pt", "3e", 0.5, 0, 0], ["Se", "6i", 0.1729, 0.8271, 0.7605]], "relaxed_in": "r²SCAN", "starting_structure": "a calculated one, made by putting other elements into a structure from the Materials Project or the Crystallography Open Database and relaxing it with the learned potential PET-OMat"}, "ground_state": {"method": "r²SCAN", "program": "dft", "energy_above_hull_meV_per_atom": 0, "band_gap_eV": 0.29, "band_gap_with_spin_orbit_eV": 0.23, "magnetic_order": "none"}, "notes_on_the_results": {"notes": ["The coupling changes the ground state's gap by at most a third, and on average narrows its direct gaps by under a third of the least one, so the bands are taken not to be inverted by it."]}, "run_times": {"this_property": ["HSE06 single point with band energies, 4 runs (12 atoms): from 33 s (36 k-points, bands at 5 k-points) to 55 s (80 k-points, bands at 7 k-points) on 16 vCPUs (AMD EPYC), summing to 2.8 min.", "HSE06 single point, 2 runs (12 atoms): 19 s (36 k-points) and 44 s (80 k-points) on 16 vCPUs.", "HSE06+SOC single point with band energies, 2 runs (12 atoms, 36 k-points): 2.6 min (bands at 4 k-points) and 2.6 min (bands at 5 k-points) on 32 vCPUs (AMD EPYC).", "Together these used 3.8 vCPU-hours."]}}